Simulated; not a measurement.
{"formula": "NaMo6Cl13", "space_group": "P-1", "property": "large polarons", "method": {"name": "r²SCAN+U+rVV10 (U = 2.7 eV on Mo), by Fröhlich's model and Feynman's solution of it, from the band masses, the Born charges and the vibrations at Γ, with the response to a field in r²SCAN+U (U = 2.7 eV on Mo)", "program": "dft", "known_error": "In our tests on six simple semiconductors and halides, the electrons' coupling lay within 20% of the value that follows from measurements in five (listed by Devreese, arXiv:cond-mat/0004497) and was half of it in CuCl (whose measured phonon we took from memory), and holes, edges of d or f bands and compounds of Pb, Bi or Po weren't tested."}, "notes": ["Masses are in electron masses, at the polar phonons' energy from each band edge, and α is the Fröhlich coupling. The model leaves out short-range forces, which can trap a carrier whatever its α.", "Here k is in the reciprocal vectors of the cell that is given.", "The remaining notes are on the crystal's structure and ground state.", "A U works against bonds between atoms of Mo or W, and favours moments in their place. There are such bonds in this crystal, whose energy above the hull may therefore be much too high, unless the competing phases have them too.", "In our tests on five chlorides and bromides, the gap in r²SCAN with a U was up to 1.5 eV too narrow."], "caution": "The crystal's structure or ground state is in some doubt; see the notes after the results.", "values": {"electron_frohlich_coupling": null, "electron_polaron_binding_meV": null, "electron_polaron_mass_m_e": null, "hole_frohlich_coupling": 3.78, "hole_polaron_binding_meV": 111, "hole_polaron_mass_m_e": null, "mean_longitudinal_polar_phonon_meV": 28}, "structure": {"cell": {"a": 8.853, "b": 8.976, "c": 13.871, "alpha": 96.46, "beta": 101.19, "gamma": 115.51}, "sites": [["Na", "2i", -0.007, 0.2386, 0.2761], ["Mo", "2i", 0.2935, 0.9913, 0.4361], ["Mo", "2i", 0.3081, 0.3789, 0.043], ["Mo", "2i", 0.3642, 0.5443, 0.9008], ["Mo", "2i", 0.3961, 0.7677, 0.4745], ["Mo", "2i", 0.4429, 0.0072, 0.6202], ["Mo", "2i", 0.4543, 0.3065, 0.913], ["Cl", "2i", 0.024, -0.0128, 0.3573], ["Cl", "2i", 0.0517, 0.2119, 0.0955], ["Cl", "2i", 0.1428, 0.2416, 0.8664], ["Cl", "2i", 0.1465, 0.7722, 0.5296], ["Cl", "2i", 0.1817, 0.5816, 0.7611], ["Cl", "2i", 0.2311, 0.616, 0.0306], ["Cl", "2i", 0.2614, 0.4626, 0.4348], ["Cl", "2i", 0.2561, 0.7631, 0.2978], ["Cl", "2i", 0.3444, 0.2158, 0.5759], ["Cl", "2i", 0.3765, 0.0316, 0.7916], ["Cl", "2i", 0.4036, 0.1542, 0.0525], ["Cl", "2i", 0.4576, 0.2072, 0.3465], ["Cl", "2i", 0.484, 0.5244, 0.218]], "relaxed_in": "r²SCAN+U+rVV10 (U = 2.7 eV on Mo)", "starting_structure": "a calculated one from the Materials Project"}, "ground_state": {"method": "r²SCAN+U+rVV10", "program": "dft", "energy_above_hull_meV_per_atom": 287, "magnetic_order": "none"}, "notes_on_the_results": {"notes": ["ε∞ is 4.07 and ε₀ is 5.44, and 1/ε∞ − 1/ε₀, as a mean over directions, is 0.0619. The longitudinal polar modes that screen most lie between 12 and 43 meV. One mean stands for them only roughly.", "Electrons, at Γ: by our interpolation, one of their bands is flat, or curves the other way, in some direction, so no mass is given, and the model isn't applied.", "Holes, at a point near k = (0.27, 0.4, −0.33): the conductivity mass is 8.8, and α uses ⟨√m⟩² = 7.1. Summed over the polar modes, α is 3.78, and with a mean phonon of 28 meV the length √(ħ/2mω) is 4.4 Å. The polaron is bound by 111 meV, and its mass is 27. With the band's anisotropy, the coupling adds to the polaron's mass, to first order, as α = 4.95 would in a round band. By direction and band, the masses run from about 2.7 to 31 or more, so one mass stands for them only roughly. So heavy a carrier, with so short a length, may really be a small polaron, which this model doesn't describe. The band is no ellipsoid, and by a rough estimate its warping could change the polaron's mass by over a fifth. So the polaron's mass counts as no value.", "Each band within 0.12 eV of an edge is calculated out to 0.4 Å⁻¹ from it, and interpolated smoothly between the calculated directions. The conductivity mass is from the carriers' mean squared speed in those bands, by Boltzmann's weights. Their kT is set to two fifths of the phonons' energy, so that a parabolic band's current would be carried at that energy.", "For the coupling and the range of masses, a band is taken as a parabola in each direction, which understates α and the polaron's mass where it flattens further out. Where it doesn't reach the phonons' energy, the parabola is fitted where it comes nearest to that, and is rough. In the coupling, a split-off band counts by its Boltzmann factor at 300 K, or is left out if it's over 0.04 eV away and flat in some direction. A polaron's mass is the conductivity mass times the factor that Feynman's whole solution gives for the ellipsoid that best fits its band.", "The remaining notes are on the crystal's structure and ground state.", "The lowest calculated mixture of competing phases rests on the fitted energy of Mo, with which that metal's compounds are usually off by 0.1 eV for each of its atoms, and seldom by over 0.3. Alloys and other metal-rich compounds of Mo are left out in r²SCAN+U+rVV10, and one of them might lower the mixture."]}, "run_times": {"this_property": ["r²SCAN+U+rVV10 finite-difference Γ-point phonons with their ground state (40 atoms, 18 k-points): 38 min on 16 vCPUs (Intel Xeon).", "r²SCAN+U DFPT permittivity and Born charges with their ground state (40 atoms, 18 k-points, further k-points of its own for the field's response): 5.3 min on 16 vCPUs (Intel Xeon).", "r²SCAN+U+rVV10 single point with band energies, 4 runs (40 atoms, 48 k-points): from 35 s (bands at 1 k-point) to 4.5 min (bands at 196 k-points) on 16 vCPUs (Intel Xeon), summing to 12 min.", "r²SCAN+U+rVV10 single point with band energies, 2 runs (40 atoms, 48 k-points): 5.3 min (bands at 197 k-points) and 16 min (bands at 196 k-points) on 16 vCPUs (Intel Xeon).", "Together these used 20 vCPU-hours."]}}